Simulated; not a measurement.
{"formula": "Mn6FeCo", "space_group": "P4/mmm", "property": "Bader charges", "method": {"name": "r²SCAN, with Bader's analysis of the density", "program": "our DFT code", "known_error": "In our tests on over 100 crystals, our DFT code's and VASP's mean charges of an element differed by 0.01 e in the median, and by about 0.3 e at most, in perchlorates, where our DFT code's match a calculation with all the electrons."}, "notes": ["Sites are numbered by element in the order of the structure's list, and are given only where an element's atoms differ by 0.05 e or more.", "A Bader charge is not an oxidation state: in a salt it's usually smaller, and in an alloy it also counts how the atoms share the space.", "Our own script averages the atoms' charges, and gives any maximum of the density on a bond between two like atoms of a non-metal or metalloid to those atoms.", "Electrons between the atoms, as in an electride, count as an atom's unless the density has a maximum there.", "The remaining notes are on the crystal's structure and ground state.", "r²SCAN puts the magnetic metals Cr, Fe and Co too low in energy beside many of their compounds, so one that has been made can seem unstable, most of all where that element is among its competing phases.", "r²SCAN can give a metal moments that are too large, or that the real one lacks, and can choose the wrong order.", "r²SCAN's large moments on Mn made several metals' volumes over 5% too large in our tests."], "caution": "The crystal's structure or ground state is in some doubt; see the notes after the results.", "values": {"mean_charges_e": {"Mn": 0.16, "Fe": -0.42, "Co": -0.54}, "charges_of_unlike_sites_e": {"Mn1": 0.08, "Mn2": 0.2}, "mean_basin_volumes_Å3": {"Mn": 12.4, "Fe": 13.4, "Co": 13.8}}, "structure": {"cell": {"a": 5.597, "c": 3.252}, "sites": [["Mn", "2e", 0, 0.5, 0.5], ["Mn", "4j", 0.2491, 0.2491, 0], ["Fe", "1b", 0, 0, 0.5], ["Co", "1d", 0.5, 0.5, 0.5]], "relaxed_in": "r²SCAN", "starting_structure": "a calculated one from the Alexandria database"}, "ground_state": {"method": "r²SCAN", "program": "our DFT code", "energy_above_hull_meV_per_atom": 59, "magnetic_order": "ferrimagnetic"}, "notes_on_the_results": {"notes": ["The remaining notes are on the crystal's structure and ground state.", "The crystal's relaxation moved far from the starting structure.", "The crystal's relaxation began in space group Cmmm with 8 atoms in the primitive cell, and ended within 0.03 Å of the higher symmetry of space group P4/mmm."]}, "run_times": {"this_property": ["Our DFT code, r²SCAN single point with Bader charges (8 atoms, 882 k-points, spin-polarised): 87 s on 4 vCPUs (AMD EPYC)."]}}